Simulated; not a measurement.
{"material": "amorphous Ge₁₄Sb₉Te₇₇", "family": "selector and phase-change alloys", "design": {"base": "Te", "second": "Ge", "second_percent": 14, "third": "Sb", "third_percent": 9, "fourth": null, "fourth_percent": 0}, "nominal_atomic_percent": {"Ge": 14.0, "Sb": 9.0, "Te": 77.0}, "method": "A learned potential (a NEP) cooled 6 melts of about 100 atoms (starting temperature 1200 K) at 0.7 to 2.1 K/ps, under 0.3 GPa, and another, PET-MAD, annealed them. r²SCAN+rVV10 then relaxed each glass's atoms and volume at 0 K. The melts were cooled under a load, which was chosen to bring six trial glasses near their measured densities. So fast a quench leaves more disorder than a real glass has, and the composition may really crystallise or unmix. VASP then calculated the cells in r²SCAN+rVV10 at one k-point, without spin. A cell counts as relaxed if no force is over 0.15 eV/Å. A learned potential proposes how the ions follow a strain or a field, and directions in which it slides are pinned. That can leave one cell's modulus a fifth too high. The moduli are Voigt's averages, an upper bound. Neighbours are counted within 0.4 Å of the sum of their covalent radii but not across four-membered rings, and their means are over the atoms. The mean bond length averages each kind of bond's median. The formation energy is from the elements' crystals and molecules, whose runs had their own cutoff and k-meshes, with no correction. The electrons' responses are plain r²SCAN's. The spectrum is of independent electrons on a finer mesh, with the empty bands raised by HSE06's shift. Tauc's line is fitted where α is 100,000 to 400,000 per cm. The index is at 1550 nm, from that spectrum alone. The index leaves out the defects' absorption, below the Tauc gap or under 0.25 eV in r²SCAN. A nearly gapless cell's index can be a fifth from the others'.", "check_against_measurements": {"summary": "Against measurements on chalcogenide films and glasses, this method's mean error, and its root-mean-square error in a change, were: density 3% low and 4% (32 cases, and 1 with no value); Young's modulus 14% low and 20% (32 cases); index 7% high and 11% (18 cases); dielectric constant κ 4% high and 24% (8 cases, and 2 with no value); Tauc gap 22% low and 29% (27 cases). Over amorphous materials of all sorts, they were 1% high and 2% for 50 bond lengths, and 1% high and 13% for 53 coordination numbers. Between like materials the Tauc gap did no better than predicting no change. There were too few cases to judge dielectric constant κ. No formation energy or thermal conductivity was compared.", "properties": {"density": {"bar": "met", "least_change_taken_as_resolved": "10%"}, "Young's modulus": {"bar": "missed, with an error in a change of 20%, against a bar of 13% and 44% for predicting no change", "least_change_taken_as_resolved": "22%"}, "refractive index": {"bar": "missed, with an error in a change of 11%, against a bar of 3.5% and 22% for predicting no change", "least_change_taken_as_resolved": "13%"}, "mean bond length": {"bar": "missed, with an error in a change of 2.7% among films, against a bar of 2% and 22% for predicting no change", "least_change_taken_as_resolved": "4%"}, "mean coordination number": {"bar": "missed, with an error in a change of 13% (15% among films), against a bar of 10% and 69% for predicting no change", "least_change_taken_as_resolved": "17%"}}, "failed": {"Tauc gap, between like materials": "an error in a change of 29%, against a bar of 9% and 24% for predicting no change"}}, "remarks": ["Tauc's line is fitted to the cells' mean r²SCAN spectrum of independent electrons, raised by that much, where α is 100,000 to 400,000 cm⁻¹."], "density_g_per_cm3": {"mean": 5.61, "standard_error": 0.013, "cells": 6}, "youngs_modulus_gpa": {"mean": 19.215, "standard_error": 0.903, "cells": 6}, "refractive_index": {"mean": 4.736, "standard_error": 0.061, "cells": 4}, "static_dielectric_constant": {"mean": 33.565, "standard_error": 2.93, "cells": 3}, "tauc_gap_ev": {"mean": 0.593, "standard_error": 0.037, "cells": 4}, "mean_coordination": {"mean": 2.571, "standard_error": 0.023, "cells": 6}, "mean_bond_length_angstrom": {"mean": 2.78, "standard_error": 0.008, "cells": 6}, "formation_energy_ev_per_atom": {"mean": 0.069, "standard_error": 0.004, "cells": 6}, "reuss_lower_bound_on_youngs_modulus_gpa": 17.557, "neighbours": {"Ge": {"Ge": {"number": 0.143, "median_distance_angstrom": 2.535}, "Sb": {"number": 0.024, "median_distance_angstrom": 2.762}, "Te": {"number": 3.571, "median_distance_angstrom": 2.647}}, "Sb": {"Ge": {"number": 0.037, "median_distance_angstrom": 2.762}, "Te": {"number": 3.185, "median_distance_angstrom": 2.89}}, "Te": {"Ge": {"number": 0.651, "median_distance_angstrom": 2.647}, "Sb": {"number": 0.373, "median_distance_angstrom": 2.89}, "Te": {"number": 1.258, "median_distance_angstrom": 2.856}}}, "spectrum": {"note": "Near and below the gap it includes the defect states that so fast a quench leaves.", "photon_energy_ev": [0.1, 0.6, 1.1, 1.6, 2.1, 2.6, 3.1, 3.6], "epsilon_2": [0.0, 2.332, 8.894, 15.666, 19.119, 18.76, 16.583, 13.068]}, "notes_on_the_results": {"remarks": ["2 of the 6 melts showed Bragg peaks at first, and ended amorphous only when cooled again, faster.", "Cell 1 gave no response to a field. Its gap in r²SCAN is under 0.25 eV, which is too narrow for a finite field.", "HSE06's highest filled and lowest empty levels at Γ, which may be a defect's, lie 0.17, 0.91, 0.91, 0.65 eV apart in the cells. It puts the six levels on each side of the gap 0.30 eV further apart, on average, than r²SCAN does.", "The cells' own indices are 4.655, 4.629, 4.803, 4.880, and those cells' mean density is 5.591 g/cm³.", "These cells' mean spectrum absorbs at the index's wavelength (α is about 40,000 cm⁻¹), so that figure is the real part."]}, "run_times": ["melt and quench on a learned NEP in LAMMPS, and an anneal on PET-MAD-S 1.6, 6 runs (97 to 102 atoms): 779 to 1,205 s each on 4 vCPUs (AMD EPYC).", "r²SCAN+rVV10 relaxation in VASP, 6 runs (97 to 102 atoms): 715 to 3,438 s each on 16 vCPUs (AMD EPYC, Intel Xeon).", "r²SCAN response to a field in VASP, with no result: 143 s on 16 vCPUs (AMD EPYC).", "r²SCAN+rVV10 elastic constants in VASP, 6 runs (97 to 102 atoms): 1,129 to 1,974 s each on 16 vCPUs (AMD EPYC).", "HSE06 levels in VASP, 4 runs (97 to 102 atoms): 169 to 335 s each on 16 vCPUs (AMD EPYC, Intel Xeon).", "r²SCAN optical spectrum in VASP, 4 runs (97 to 102 atoms): 433 to 1,160 s each on 16 vCPUs (AMD EPYC, Intel Xeon).", "r²SCAN response to a field in VASP, 3 runs (98 to 102 atoms): 2,734 to 4,497 s each on 16 vCPUs (AMD EPYC, Intel Xeon).", "r²SCAN+rVV10 force constants in VASP, 3 runs (98 to 102 atoms): 459 to 752 s each on 16 vCPUs (AMD EPYC, Intel Xeon)."]}